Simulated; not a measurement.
{"material": "amorphous Sb₁₈Si₇Te₇₀Se₅", "nominal_atomic_percent": {"Sb": 18.0, "Se": 5.0, "Si": 7.0, "Te": 70.0}, "how_its_cells_were_made": "A learned potential (a NEP) cooled 6 melts of about 100 atoms (starting temperature 1200 K) at 0.7 K/ps, under 0.3 GPa, and another, PET-MAD, annealed them. VASP, in r²SCAN+rVV10 without spin, then relaxed each glass's atoms and volume at 0 K. The melts were cooled under a load, which was chosen to bring six trial glasses near their measured densities. So fast a quench leaves more disorder than a real glass has, and the composition may really crystallise or unmix.", "cell": "Number 2 of 6. One cell's values scatter about the glass's.", "atoms_in_the_cell": {"Sb": 18, "Se": 5, "Si": 7, "Te": 70}, "structure": {"method": "A learned potential's quench, last relaxed in r²SCAN+rVV10 by our DFT code.", "cubic_cell_side_angstrom": 15.203, "positions_angstrom": {"Sb": [[9.38, 6.1, 3.0], [10.04, 7.5, 14.62], [10.66, 5.27, 9.2], [12.74, 9.2, 2.51], [1.5, 14.22, 9.8], [13.99, 9.84, 13.89], [0.41, 10.47, 7.93], [8.16, 8.45, 7.15], [8.66, 14.16, 4.43], [1.98, 3.11, 10.88], [14.72, 5.38, 13.1], [7.68, 1.99, 10.45], [3.64, 0.58, 0.61], [14.42, 1.51, 7.62], [2.52, 11.6, 14.96], [8.06, 11.64, 10.29], [5.77, 8.39, 2.35], [13.52, 1.1, 11.68]], "Se": [[6.53, 13.5, 1.6], [14.83, 8.86, 5.76], [2.19, 2.17, 4.44], [14.59, 15.14, 5.54], [2.86, 7.66, 4.16]], "Si": [[2.08, 5.81, 3.09], [10.03, 14.17, 12.34], [0.08, 1.37, 3.93], [5.09, 11.88, 2.38], [1.5, 7.65, 6.06], [1.14, 4.24, 4.56], [6.78, 5.54, 9.2]], "Te": [[10.64, 2.31, 6.73], [11.73, 6.52, 12.4], [13.33, 2.74, 14.15], [11.43, 13.12, 1.96], [7.88, 11.32, 7.49], [3.96, 4.63, 1.83], [10.68, 8.59, 8.5], [8.5, 9.12, 1.8], [0.27, 9.06, 1.29], [8.42, 0.06, 7.02], [1.15, 2.1, 0.41], [11.88, 6.46, 1.28], [2.28, 4.52, 13.64], [8.48, 5.15, 7.4], [9.44, 14.74, 0.41], [4.95, 13.85, 9.56], [10.61, 2.03, 1.56], [2.64, 12.42, 2.45], [6.04, 6.38, 15.0], [4.44, 12.18, 7.26], [1.27, 11.51, 10.92], [4.95, 1.33, 11.61], [11.31, 13.86, 6.44], [13.94, 8.59, 10.12], [5.56, 10.58, 0.27], [13.72, 11.91, 3.61], [4.86, 4.3, 8.2], [12.35, 11.33, 5.99], [3.71, 13.88, 13.74], [11.04, 7.18, 5.26], [10.77, 2.35, 9.56], [7.59, 4.65, 11.43], [14.57, 4.31, 10.49], [2.01, 1.79, 8.23], [13.93, 14.34, 9.11], [0.14, 6.27, 1.52], [11.5, 10.42, 0.21], [15.02, 0.08, 1.8], [5.33, 4.09, 4.13], [2.68, 8.82, 7.96], [12.3, 4.78, 6.91], [13.33, 11.17, 11.23], [14.91, 12.23, 15.1], [4.2, 8.44, 12.25], [12.45, 14.03, 13.08], [6.32, 8.03, 9.25], [3.23, 5.55, 10.01], [0.9, 0.23, 12.39], [9.82, 9.49, 10.98], [9.48, 3.32, 3.79], [0.73, 7.97, 11.98], [4.29, 11.56, 11.11], [14.01, 3.55, 3.79], [10.06, 9.74, 4.11], [1.79, 12.81, 6.71], [5.72, 1.1, 6.87], [6.97, 7.99, 12.86], [6.72, 0.54, 2.94], [1.22, 5.25, 6.84], [8.81, 12.47, 13.69], [9.91, 13.75, 9.88], [6.69, 6.45, 4.58], [8.9, 1.19, 12.94], [11.27, 0.16, 3.77], [5.26, 14.15, 5.19], [2.95, 7.29, 14.4], [5.74, 10.52, 4.4], [8.54, 5.08, 15.2], [5.3, 2.22, 14.24], [11.0, 3.84, 12.96]]}}, "density": {"method": "The volume that VASP's r²SCAN+rVV10 gave after the learned potential's quench.", "known_error": "It was about 4% under the measured density in 32 chalcogenide glasses and films.", "g_per_cm3": 5.54}, "thermal_conductivity": {"method": "Calculated by the harmonic theory of Allen and Feldman, in r²SCAN+rVV10 without spin, by our plane-wave PAW DFT code. That relaxed the cell's atoms again at its volume, to 0.003 eV/Å, and found its force constants by perturbation theory, at 300 eV and Γ. They were interpolated to 4×4×4 wavevectors, with the long-ranged forces of the Born charges. A mode's diffusivity sums its couplings to the others by the heat flux, and we gave that sum's delta function a Gaussian's standard deviation of 0.28 meV, which is four spacings of the lower half of the modes. The modes have Bose–Einstein statistics, and the structure is frozen at every temperature. Anharmonicity, the long free paths of sound waves, any electrons' heat and a film's interfaces are left out.", "known_error": "It usually reads low, and it failed its check on changes. For about 35 chalcogenide glasses and films at room temperature, it gave a median of about 0.75 of the measured value, and 0.6 to 1.15 for eight in ten. Most bulk selenides read about 0.7, as did Ge₂Sb₂Te₅, the best-measured film, while one laboratory's films and two Te-rich glasses mostly read high. It followed the changes among bulk Ge–Ga–Se glasses, but among like tellurides it did worse than assuming none. Other temperatures are unchecked, and many such glasses soften or crystallise below 600 K.", "at_300_k_w_per_m_k": 0.143, "along_x_y_and_z_at_300_k_w_per_m_k": [0.137, 0.152, 0.142], "by_temperature_w_per_m_k": {"100 K": 0.135, "150 K": 0.14, "200 K": 0.142, "250 K": 0.143, "300 K": 0.143, "400 K": 0.144, "500 K": 0.144, "600 K": 0.144}}, "dielectric_response": {"method": "Perturbation theory in r²SCAN+rVV10 by our DFT code, on one shifted k-point, with the ions' part from the harmonic modes at Γ. One soft mode can dominate that part in a cell.", "known_error": "These weren't checked against measurements, and defect levels in a quenched cell's gap can inflate them. In 99 chalcogenide cells the electronic constant was a median 6% above that of a method in VASP, and the static one 9%. In this cell, the program warned that the k-points may be too few for this response.", "electronic_dielectric_constant": 18.0, "static_dielectric_constant": 38.4, "mean_born_charges_e": {"Sb": 3.4, "Se": -1.77, "Si": 2.25, "Te": -0.97}}, "run_times": ["r²SCAN+rVV10 relaxation, perturbation theory with a field and Allen–Feldman sums in our DFT code (100 atoms): 3,614 s on 16 vCPUs (AMD EPYC)."]}